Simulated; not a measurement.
{"formula": "CsTlSiSe3", "space_group": "P-1", "property": "spin–orbit splittings at the band edges", "method": {"name": "r²SCAN with spin–orbit coupling", "program": "dft", "known_error": "In our tests on 11 semiconductors with no atom heavier than tellurium, r²SCAN's split-off energies were typically 5% under the measured ones (in Carrier and Wei, arXiv:cond-mat/0403409), while its gaps are usually too narrow, and its spin splittings have had only one test against measurement (Sakano et al., arXiv:1205.3005)."}, "notes": ["The bands, and so the gap, were made self-consistent with spin–orbit coupling, with no atom moved.", "The crystal has an inversion, which with time reversal keeps every level twofold, so no band's spins are split.", "Coordinates of k are in the reciprocal axes of the conventional cell.", "The remaining notes are on the crystal's structure and ground state.", "The gap in r²SCAN+rVV10 is typically 20 to 30% too narrow, by our tests."], "structure": {"cell": {"a": 7.126, "b": 7.424, "c": 8.843, "alpha": 75.1, "beta": 66.57, "gamma": 66.15}, "sites": [["Cs", "2i", 0.2273, 0.421, 0.1723], ["Tl", "2i", 0.3992, 0.8173, 0.387], ["Si", "2i", 0.1192, 0.9526, 0.8138], ["Se", "2i", 0.1487, 0.1788, 0.5924], ["Se", "2i", 0.2414, 0.9882, 0.0105], ["Se", "2i", 0.2806, 0.6423, 0.7465]], "relaxed_in": "r²SCAN+rVV10", "starting_structure": "a calculated one from the Open Quantum Materials Database"}, "values": {"r²SCAN_gap_without_the_coupling_eV": 2.26, "r²SCAN_gap_with_the_coupling_eV": 2.2, "valence_top_at": "zone-boundary point k = (0.5, 0.5, 0.5)", "conduction_bottom_at": "near k = (0.01, 0, −0.31)", "valence_spin_splitting_meV": 0, "valence_spin_splitting_coefficient_α_eV_Å": 0, "conduction_spin_splitting_meV": 0, "conduction_spin_splitting_coefficient_α_eV_Å": 0}, "ground_state": {"method": "r²SCAN+rVV10", "program": "dft", "energy_above_hull_meV_per_atom": 0, "magnetic_order": "none"}, "notes_on_the_results": {"notes": ["Without the coupling, neither edge is a threefold level that lies clear of the other bands, so no split-off energy is given."]}, "run_times": {"this_property": ["r²SCAN single point (12 atoms, 36 k-points): 20 s on 4 vCPUs (Intel Xeon).", "r²SCAN single point (12 atoms, 120 k-points): 18 s on 16 vCPUs (Intel Xeon).", "r²SCAN single point with band energies, 2 runs (12 atoms, 36 k-points): 14 s (bands at 46 k-points) and 19 s (bands at 105 k-points) on 16 vCPUs (Intel Xeon).", "r²SCAN+SOC single point with band energies (12 atoms, 36 k-points, with a search for the band edges over many further k-points): 70 s on 16 vCPUs (Intel Xeon).", "Together these used 34 vCPU-minutes."]}}